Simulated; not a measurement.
{"formula": "K2Lu(CO3)(PO4)", "space_group": "P2_1/m", "property": "spin–orbit splittings at the band edges", "method": {"name": "r²SCAN with spin–orbit coupling", "program": "dft", "known_error": "In our tests on 11 semiconductors with no atom heavier than tellurium, r²SCAN's split-off energies were typically 5% under the measured ones (in Carrier and Wei, arXiv:cond-mat/0403409), while its gaps are usually too narrow, and its spin splittings have had only one test against measurement (Sakano et al., arXiv:1205.3005)."}, "notes": ["The bands, and so the gap, were made self-consistent with spin–orbit coupling, with no atom moved.", "The crystal has an inversion, which with time reversal keeps every level twofold, so no band's spins are split.", "r²SCAN puts lutetium's filled 4f level too high, so it may form the valence top here or mix into it, where a real crystal's doesn't.", "Coordinates of k are in the reciprocal axes of the conventional cell.", "The remaining notes are on the crystal's structure and ground state.", "The gap in r²SCAN is typically 20 to 30% too narrow, by our tests."], "values": {"r²SCAN_gap_without_the_coupling_eV": 5.06, "r²SCAN_gap_with_the_coupling_eV": 5.04, "valence_top_at": "zone-boundary point k = (0.5, 0, 0)", "conduction_bottom_at": "Γ", "valence_spin_splitting_meV": 0, "valence_spin_splitting_coefficient_α_eV_Å": 0, "conduction_spin_splitting_meV": 0, "conduction_spin_splitting_coefficient_α_eV_Å": 0}, "structure": {"cell": {"a": 5.648, "b": 6.985, "c": 9.956, "beta": 89.86}, "sites": [["K", "4f", 0.2552, 0.0196, 0.219], ["Lu", "2e", 0.2075, 0.25, 0.6255], ["C", "2e", 0.2597, 0.25, 0.8937], ["P", "2e", 0.715, 0.25, 0.4343], ["O", "2e", 0.0513, 0.25, 0.838], ["O", "2e", 0.2927, 0.25, 0.0172], ["O", "2e", 0.436, 0.25, 0.8068], ["O", "2e", 0.4413, 0.25, 0.4504], ["O", "2e", 0.8307, 0.25, 0.5754], ["O", "4f", 0.2078, 0.5683, 0.6413]], "relaxed_in": "r²SCAN", "starting_structure": "a calculated one from the Materials Project"}, "ground_state": {"method": "r²SCAN", "program": "dft", "energy_above_hull_meV_per_atom": 42, "magnetic_order": "none"}, "notes_on_the_results": {"notes": ["Without the coupling, neither edge is a threefold level that lies clear of the other bands, so no split-off energy is given."]}, "run_times": {"this_property": ["r²SCAN+SOC single point with band energies (24 atoms, 24 k-points, with a search for the band edges over many further k-points): 38 s on 16 vCPUs (Intel Xeon)."]}}